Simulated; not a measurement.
{"formula": "Y2OS2", "space_group": "P2_1/c", "property": "Seebeck coefficient against doping and temperature", "of": {"carriers": "electrons"}, "method": {"name": "Boltzmann equation at a constant relaxation time, on HSE06's bands with spin–orbit coupling, as our own script fitted them to its levels and r²SCAN's", "program": "The DFT code and BoltzTraP2 26.3.1", "known_error": "In our only tests with gaps over 1 eV in r²SCAN, on three oxides and TiCoSb, whose gaps reach 2.2 eV, it fell short of all 14 measured coefficients, typically by a third. Our checks add no k-points between the lines that a note describes, so a value can occasionally be off by several times what they show, above all where many bands cross near an edge, as in a supercell."}, "notes": ["Each mass is that of one parabolic band with as many electrons and the same conductivity or Seebeck coefficient.", "The values without an axis are for grains of all orientations side by side. In so low a symmetry the axes are the conductivity's principal ones, which are found anew at each doping and temperature.", "While one sign of carrier conducts, the coefficient depends on how the relaxation time changes with energy, and not on its length. The second set of values has scattering in proportion to the density of states, which in doped crystals missed measurements by more, nearly always falling short, and sometimes had the wrong sign.", "Doping only moves the Fermi level in the static crystal's bands, which is crude at 10²¹ per cm³. Phonon drag and polarons are left out, and whether the crystal can be so doped or so heated isn't calculated.", "The remaining notes are on the crystal's structure and ground state.", "The gap in r²SCAN is typically 20 to 30% too narrow, by our tests."], "caution": "Some of these results are doubtful; see the notes after them.", "values": {"net_doping_per_cm3": [1e+18, 1e+19, 1e+20, 1e+21], "seebeck_coefficient_microvolt_per_K": {"300 K": [-690, -492, -297, -121], "600 K": [-763, -565, -367, -172], "900 K": [-790, -592, -393, -194]}, "seebeck_coefficient_with_scattering_by_density_of_states_microvolt_per_K": {"300 K": [-637, -439, -246, -95], "600 K": [-747, -548, -352, -174], "900 K": [-796, -598, -401, -209]}, "seebeck_coefficient_by_axis_microvolt_per_K": {"best conducting": {"300 K": [-698, -500, -305, -130], "600 K": [-772, -574, -376, -181], "900 K": [-797, -599, -400, -199]}, "second": {"300 K": [-671, -473, -277, -98], "600 K": [-740, -541, -344, -149], "900 K": [-771, -572, -374, -175]}, "third": {"300 K": [-704, -506, -310, -127], "600 K": [-760, -562, -363, -163], "900 K": [-790, -591, -393, -194]}}, "conductivity_over_relaxation_time_1e18_per_ohm_m_s": {"300 K": [0.012, 0.12, 1.2, 10], "600 K": [0.0098, 0.098, 0.97, 9.0], "900 K": [0.0086, 0.086, 0.85, 8.1]}, "conductivity_over_relaxation_time_by_axis_1e18_per_ohm_m_s": {"best conducting": {"300 K": [0.022, 0.22, 2.2, 20], "600 K": [0.02, 0.2, 1.9, 19], "900 K": [0.018, 0.18, 1.8, 17]}, "second": {"300 K": [0.011, 0.11, 1.1, 8.3], "600 K": [0.0076, 0.076, 0.75, 6.4], "900 K": [0.006, 0.06, 0.6, 5.4]}, "third": {"300 K": [0.0024, 0.024, 0.24, 2.2], "600 K": [0.0021, 0.021, 0.21, 1.9], "900 K": [0.0018, 0.018, 0.18, 1.7]}}, "fermi_level_above_the_conduction_band_bottom_eV": {"300 K": [-0.14, -0.08, -0.02, 0.06], "600 K": [-0.35, -0.23, -0.11, 0.03], "900 K": [-0.56, -0.38, -0.2, 0.0]}, "conductivity_mass_in_electron_masses": {"300 K": [2.4, 2.4, 2.4, 2.8], "600 K": [2.9, 2.9, 2.9, 3.1], "900 K": [3.3, 3.3, 3.3, 3.5]}, "seebeck_mass_in_electron_masses": {"300 K": [4.6, 4.6, 4.6, 4.5], "600 K": [4.0, 4.0, 4.0, 3.7], "900 K": [3.3, 3.3, 3.3, 3.0]}, "highest_power_factor_over_relaxation_time_1e10_W_per_m_K2_s": {"300 K": 16, "600 K": 27, "900 K": 30}, "doping_at_that_power_factor_per_cm3": {"300 K": 6e+20, "600 K": 9e+20, "900 K": 1e+21}, "seebeck_coefficient_at_that_power_factor_microvolt_per_K": {"300 K": -155, "600 K": -178, "900 K": -194}, "gap_of_these_bands_eV": 3.56}, "structure": {"cell": {"a": 8.282, "b": 6.89, "c": 6.866, "beta": 99.48}, "sites": [["Y", "4e", 0.0757, 0.1444, 0.3217], ["Y", "4e", 0.3612, 0.5541, 0.2497], ["O", "4e", 0.1166, 0.0872, 0.6494], ["S", "4e", 0.1801, 0.6335, 0.5758], ["S", "4e", 0.4241, 0.2234, 0.4694]], "relaxed_in": "r²SCAN", "starting_structure": "a measured one from the Crystallography Open Database"}, "ground_state": {"method": "r²SCAN", "program": "dft", "energy_above_hull_meV_per_atom": 11, "magnetic_order": "none"}, "notes_on_the_results": {"notes": ["The bands are r²SCAN's, corrected by a fit to HSE06's own levels at 36 k-points. Near the edges the fit misses a point that is left out of it by about 3 meV, on average.", "The bands have a gap of 3.56 eV, against a gap of 2.95 eV in r²SCAN with spin–orbit coupling.", "Within 0.3 eV of their bottom, the conduction bands have minima at a point near k = (0.5, 0.33, 0) (2 valleys). Here k is in the reciprocal axes of the conventional cell. Valleys with a barrier of under 15 meV between them count as one. Where two bands cross, the interpolation can make the crossing look like a valley.", "The sums count the calculated bands' states within 1.2 eV of the band edges, with BoltzTraP2's limit on the Fermi function's argument (fd._FD_XMAX) set to 60. For the second set, our script finds the mean squared velocity at each energy in bins of 0.005 meV, on up to eight randomly shifted k-meshes.", "BoltzTraP2 interpolated the bands from 1,145 k-points that symmetry leaves distinct, and misses further points near the edges by about 1 meV. The crystal's lattice planes lie up to 8.2 Å apart, so each k-point near a band edge was put on a line of 16 across the zone, at right angles to those planes. As a check, the sums were repeated with lines of half as many, and with a Fourier series that is smoother from one line to the next, each time with other random shifts. That changes the given tables of Seebeck coefficients and conductivities by 4% or less, with a coefficient's size taken as at least 86 μV/K and at most 500.", "The highest power factor is sought among the dopings of 10¹⁷ to 10²¹ per cm³ that give the coefficient the carriers' own sign, and leave the Fermi level within 0.5 eV of the gap. At 900 K it is still rising at one of those limits."]}, "run_times": {"this_property": ["r²SCAN+SOC single point with band energies, 18 runs (20 atoms, 24 k-points): from 21 s (bands at 6 k-points) to 3.1 min (bands at 89 k-points) on 16 vCPUs, summing to 32 min.", "Gaussian-process model of a hybrid's correction to the bands, 3 runs: 1 to 2 s each on 4 vCPUs (AMD EPYC), summing to 4 s.", "HSE06+SOC single point with band energies, 3 runs (20 atoms, 12 k-points, light settings): from 98 s (bands at 9 k-points) to 2.7 min (bands at 12 k-points) on 32 vCPUs (AMD EPYC), summing to 6.3 min.", "BoltzTraP2, band interpolation and Boltzmann transport, 3 runs (20 atoms, 16 bands): from 17 s (577 irreducible k-points) to 22 s (1,145 irreducible k-points) on 4 vCPUs (AMD EPYC), summing to 58 s.", "BoltzTraP2, band interpolation and search for valleys (20 atoms, 16 bands, 259 irreducible k-points): 3 s on 4 vCPUs (AMD EPYC).", "Together these used 12 vCPU-hours."]}}